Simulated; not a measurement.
{"formula": "CuTi8N4", "space_group": "C2/m", "property": "electric field gradients and quadrupole couplings", "method": {"name": "r²SCAN", "program": "dft", "known_error": "In our tests on 74 crystals, 83 quadrupole couplings of various elements lay typically 10% from the measured ones, and within 25% four times in five, though small ones can be far off."}, "notes": ["The gradients are for atoms at rest. Vzz is the tensor's principal value of largest size. A coupling is the size of eQVzz/h, for the isotope's tabulated quadrupole moment Q (Stone, IAEA, INDC(NDS)-0833, 2021). A site's number counts its element's sites in the structure's order.", "The remaining notes are on the crystal's structure and ground state.", "The crystal's structure is within 0.1 Å of space group I4/m."], "caution": "Some of these results are doubtful; see the notes after them.", "structure": {"cell": {"a": 14.577, "b": 3.017, "c": 10.293, "beta": 134.79}, "sites": [["Cu", "2a", 0, 0, 0], ["Ti", "4i", 0.0422, 0, 0.7021], ["Ti", "4i", 0.3168, 0, 0.9605], ["Ti", "4i", 0.3549, 0, 0.673], ["Ti", "4i", 0.3428, 0, 0.385], ["N", "4i", 0.1536, 0, 0.4717], ["N", "4i", 0.3188, 0, 0.1646]], "relaxed_in": "r²SCAN", "starting_structure": "a calculated one from the Alexandria database"}, "values": {"sites": {"Cu": {"Vzz_1e21_V_per_m2": 0.59, "asymmetry": 0.01, "Vzz_axis": "along b (towards a neighbouring Cu)", "isotope": "63Cu", "quadrupole_coupling_size_MHz": 3.15, "highest_NQR_line_MHz": 1.57}, "Ti1": {"Vzz_1e21_V_per_m2": 5.12, "asymmetry": 0.7, "isotope": "49Ti", "quadrupole_coupling_size_MHz": 30.6, "highest_NQR_line_MHz": 6.21}, "Ti2": {"Vzz_1e21_V_per_m2": 1.04, "asymmetry": 0.59, "isotope": "49Ti", "quadrupole_coupling_size_MHz": 6.24, "highest_NQR_line_MHz": 1.29}, "Ti3": {"Vzz_1e21_V_per_m2": 1.16, "asymmetry": 0.67, "isotope": "49Ti", "quadrupole_coupling_size_MHz": 6.9, "highest_NQR_line_MHz": 1.41}, "Ti4": {"Vzz_1e21_V_per_m2": 4.96, "asymmetry": 0.74, "isotope": "49Ti", "quadrupole_coupling_size_MHz": 29.6, "highest_NQR_line_MHz": 5.97}, "N1": {"Vzz_1e21_V_per_m2": 0.5, "asymmetry": 0.61, "isotope": "14N", "quadrupole_coupling_size_MHz": 0.247, "highest_NQR_line_MHz": 0.223}, "N2": {"Vzz_1e21_V_per_m2": 0.49, "asymmetry": 0.69, "isotope": "14N", "quadrupole_coupling_size_MHz": 0.242, "highest_NQR_line_MHz": 0.224}}}, "ground_state": {"method": "r²SCAN", "program": "dft", "energy_above_hull_meV_per_atom": 64, "magnetic_order": "none"}, "notes_on_the_results": {"notes": ["At Cu, a coarser mesh of k-points changes the gradient by 7%.", "By Löwdin's projections, Cu's d orbitals hold 9.67 electrons, and dxy + dx²−y² − (dxz + dyz)/2 − dz² is 0.00, with z along the axis of Vzz. These counts move charge from anions to cations, so they compare only between sites with like neighbours, and to about 0.03 electron. A positive imbalance makes Vzz more positive, but uneven p orbitals, which aren't counted, often outweigh it.", "At Ti1, Ti2, Ti3, Ti4, N1 and N2, a coarser mesh of k-points may change the gradient by up to a quarter, or by 0.04 × 10²¹ V/m² where it is small."]}, "run_times": {"this_property": ["r²SCAN single point with electric field gradients, 2 runs (13 atoms): 19 s (625 k-points) and 23 s (1,152 k-points) on 16 vCPUs (AMD EPYC).", "r²SCAN single point (13 atoms, 625 k-points): 23 s on 16 vCPUs (AMD EPYC).", "Together these used 17 vCPU-minutes."]}}